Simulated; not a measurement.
{"formula": "CaLaTe2", "space_group": "P6_3/mmc", "property": "electric field gradients and quadrupole couplings", "method": {"name": "r²SCAN+rVV10", "program": "dft", "known_error": "In our tests on 74 crystals, none a known magnet or with a U, 83 quadrupole couplings lay typically 10% from the measured ones, but small ones can be far off, and in four salts with nearly degenerate d orbitals Fe's Mössbauer splittings were mostly 1.6 to 3 times too large."}, "notes": ["The gradients are for atoms at rest. Vzz is the tensor's principal value of largest size. A coupling is the size of eQVzz/h, for the isotope's tabulated quadrupole moment Q (Stone, IAEA, INDC(NDS)-0833, 2021).", "Spin–orbit coupling is left out, which can move the gradients at and beside Te. In our tests it moved some heavy elements' by next to nothing, and Bi's in Bi₂Se₃ by over half.", "The gradients are those of the magnetic state, whose order, uneven filling of the orbitals or slight distortion can give a site a gradient or an asymmetry that the structure's symmetry forbids. Where it makes a site's atoms differ, the largest is given. An NQR line leaves out the hyperfine field of that order, which would split it.", "The remaining notes are on the crystal's structure and ground state.", "r²SCAN+rVV10 can give a metal moments that are too large, or that the real one lacks, and can choose the wrong order."], "caution": "Some of these results are doubtful; see the notes after them.", "values": {"sites": {"Ca": {"Vzz_1e21_V_per_m2": -0.05, "asymmetry": 0.0, "isotope": "43Ca", "quadrupole_coupling_size_MHz": 0.05, "highest_NQR_line_MHz": 0.011}, "La": {"Vzz_1e21_V_per_m2": -0.99, "asymmetry": 0.0, "Vzz_axis": "along c", "isotope": "139La", "quadrupole_coupling_size_MHz": 4.95, "highest_NQR_line_MHz": 1.06}, "Te": {"Vzz_1e21_V_per_m2": 0.73, "asymmetry": 0.0}}}, "structure": {"cell": {"a": 4.413, "c": 15.61}, "sites": [["Ca", "2a", 0, 0, 0], ["La", "2c", "1/3", "2/3", 0.25], ["Te", "4f", "1/3", "2/3", 0.6177]], "relaxed_in": "r²SCAN+rVV10", "starting_structure": "a calculated one from the Alexandria database"}, "ground_state": {"method": "r²SCAN+rVV10", "program": "dft", "energy_above_hull_meV_per_atom": 44, "magnetic_order": "antiferromagnetic"}, "notes_on_the_results": {"notes": ["At Ca and Te, a coarser mesh of k-points may change the gradient by up to a quarter, or by 0.04 × 10²¹ V/m² where it is small.", "The remaining notes are on the crystal's structure and ground state.", "The ground state's bands, in r²SCAN+rVV10, touch or overlap only slightly, and that functional can close a real gap."]}, "run_times": {"this_property": ["r²SCAN+rVV10 single point with electric field gradients, 2 runs (8 atoms, spin-polarised): 90 s (900 k-points) and 2.9 min (2,166 k-points) on 16 vCPUs (Intel Xeon)."]}}